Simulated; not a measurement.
{"formula": "SbSeS5", "space_group": "P1", "property": "a calculation that gave no result", "of": {"calculation": "a switching path"}, "method": {"name": "a switching path, for the crystal as relaxed in r²SCAN+rVV10", "program": "The DFT code for the ground state"}, "notes": ["The remaining notes are on the crystal's structure and ground state.", "The gap in r²SCAN+rVV10 is typically 20 to 30% too narrow, by our tests."], "caution": "The crystal's structure or ground state is in some doubt; see the notes after the results.", "structure": {"cell": {"a": 6.346, "b": 7.174, "c": 9.685, "alpha": 68.86, "beta": 75.93, "gamma": 78.93}, "sites": [["Sb", "1a", 0, 0, 0], ["Sb", "1a", 0.3281, 1.0603, 0.282], ["Se", "1a", 0.1411, 0.1868, 0.5939], ["Se", "1a", 0.8353, 0.6874, 0.5492], ["S", "1a", -0.0565, -0.0406, 0.7675], ["S", "1a", 0.3806, 0.0939, -0.1107], ["S", "1a", 0.5125, 0.9137, 0.0753], ["S", "1a", 0.3535, 0.7039, 0.4556], ["S", "1a", 0.5756, 0.4494, 0.2105], ["S", "1a", 0.4749, 0.6906, 0.6359], ["S", "1a", 0.5967, 0.447, -0.0062], ["S", "1a", 0.6552, 1.1477, 0.3288], ["S", "1a", 0.9225, 0.3727, -0.0781], ["S", "1a", 0.9187, 0.4301, 0.4647]], "relaxed_in": "r²SCAN+rVV10", "starting_structure": "a calculated one from the Alexandria database"}, "ground_state": {"method": "r²SCAN+rVV10", "program": "dft", "energy_above_hull_meV_per_atom": 106, "magnetic_order": "none"}, "notes_on_the_results": {"notes": ["The polarisation would be the change from a reference, a non-polar structure halfway to the reversed crystal, and each one that DFT was given couldn't be relaxed, or changed too far as it relaxed. The search found only far references, which take a large shear, or a shift of over 1.2 Å for some atom or 0.56 Å as a root mean square. A real crystal may well not switch by so long a route. Of six far references that were found, DFT was given only the one that a learned potential, PET-OMat, chose after relaxing each itself. No value here is the potential's.", "The remaining notes are on the crystal's structure and ground state.", "The crystal's relaxation moved far from the starting structure."]}, "run_times": {"this_calculation": ["The learned potential PET-OMat, screening of polarisation-switching paths (14 atoms, 6 paths): 61 s on 4 vCPUs (AMD EPYC).", "r²SCAN+rVV10 relaxation, unconverged (14 atoms, 24 k-points, 30 steps): 81 s on 16 vCPUs (Intel Xeon).", "r²SCAN+rVV10 relaxation, 3 runs (14 atoms): from 15 s (24 k-points, 9 steps) to 54 s (120 k-points, 9 steps) on 16 vCPUs (Intel Xeon), summing to 96 s.", "Together these used 51 vCPU-minutes."]}}